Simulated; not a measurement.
{"formula": "Ca2RhAu3Ge4", "space_group": "P-4m2", "property": "relaxed structure and formation energy", "method": {"name": "r²SCAN", "program": "our DFT code", "known_error": "On alloys and other crystals with few anions or none in our tests, it missed measured formation enthalpies by 0.05 eV per atom and volumes by 1.5% on average. Its competing phases and elements may have used any of our builds. Put on one zero, their energies agreed within 0.13 meV per atom in nine of ten, but about one magnetic run in fifty ended in another state."}, "notes": ["A learned potential took the relaxation's first steps, and DFT finished it. No distortion of lower symmetry was looked for, except any that an order of spins or orbitals brings, so the crystal may be unstable against one.", "The values with spin–orbit coupling rest on a further run, with no atom moved. All the others leave it out. In our tests on six compounds, our DFT code and VASP differed by 0.01 eV per atom on average in the coupling's effect on the formation energy.", "The hull is built from a list of measured and predicted phases of these elements, in the same method. Most of those were relaxed by a learned potential and then loosely by DFT, which in a few left the potential's cell as it was.", "In our tests the cohesive energies of 22 transition metals missed by 0.4 eV per atom on average, and a compound carries its elements' errors in proportion.", "The states at the Fermi level are averaged over about 0.1 eV.", "A label such as Au1 counts that element's sites, in the structure's order.", "The formation energy is relative to fcc Ca, fcc Rh, fcc Au and diamond Ge.", "Our list of phases has no other structure of this formula, so none was compared."], "values": {"formation_energy_eV_per_atom": -0.503, "energy_above_hull_meV_per_atom": 93, "cohesive_energy_eV_per_atom": 4.04, "band_gap_eV": 0.0, "states_at_fermi_level_per_eV_per_atom": 0.51, "unenhanced_sommerfeld_coefficient_mJ_per_K2_per_mol_of_atoms": 1.21, "density_g_per_cm3": 8.94, "volume_Å3_per_atom": 19.78, "magnetic_order": "none", "formation_energy_with_spin_orbit_eV_per_atom": -0.521, "band_gap_with_spin_orbit_eV": 0.0, "states_at_fermi_level_with_spin_orbit_per_eV_per_atom": 0.51, "dimensions_of_bonding": 3, "is_polar": false, "nearest_neighbours_Å": {"Au–Ge": 2.49, "Rh–Ge": 2.53, "Ca–Au": 3.25}, "neighbours": {"Ca": "6 Au (4 at 3.25 and 2 at 3.39 Å), 8 Ge (4 at 3.27 and 4 at 3.53 Å) and 2 Rh at 3.39 Å [1 more Ge at 4.01 Å]", "Rh": "4 Ge at 2.53 Å, 4 Au at 3.01 Å and 4 Ca at 3.39 Å", "Au1": "4 Ge at 2.53 Å, 4 Rh at 3.01 Å and 4 Ca at 3.39 Å", "Au2": "5 Ge (1 at 2.49 and 4 at 2.66 Å) and 4 Ca at 3.25 Å", "Ge1 and Ge2": "4 Au at 2.66 Å, 4 Ge at 3.01 Å and 4 Ca at 3.53 Å [distorted cuboctahedron]", "Ge3": "3 Au (1 at 2.49 and 2 at 2.53 Å), 2 Rh at 2.53 Å and 4 Ca at 3.27 Å"}, "lowest_mixture_of_other_formulas": [{"formula": "CaAuGe", "space_group": "Pnma", "share_of_atoms": 0.45, "formation_energy_eV_per_atom": -0.788, "structure_is_from": "the Materials Project"}, {"formula": "Ca3Au9Ge2", "space_group": "Pnnm", "share_of_atoms": 0.233, "formation_energy_eV_per_atom": -0.557, "structure_is_from": "the Materials Project"}, {"formula": "RhGe", "space_group": "Pnma", "share_of_atoms": 0.2, "formation_energy_eV_per_atom": -0.558, "structure_is_from": "the Materials Project"}, {"formula": "Ge", "share_of_atoms": 0.117}], "energy_above_that_mixture_meV_per_atom": 93}, "structure": {"cell": {"a": 4.258, "c": 10.912}, "sites": [["Ca", "2g", 0, 0.5, 0.2415], ["Rh", "1a", 0, 0, 0], ["Au", "1b", 0.5, 0.5, 0], ["Au", "2g", 0, 0.5, 0.6459], ["Ge", "1c", 0.5, 0.5, 0.5], ["Ge", "1d", 0, 0, 0.5], ["Ge", "2g", 0, 0.5, 0.8744]], "relaxed_in": "r²SCAN", "before_relaxation": {"source": "a calculated one from the Alexandria database", "space_group": "P-4m2", "cell": {"a": 4.299, "c": 11.06}, "sites": [["Ca", "2g", 0, 0.5, 0.2386], ["Rh", "1a", 0, 0, 0], ["Au", "1b", 0.5, 0.5, 0], ["Au", "2g", 0, 0.5, 0.6478], ["Ge", "1c", 0.5, 0.5, 0.5], ["Ge", "1d", 0, 0, 0.5], ["Ge", "2g", 0, 0.5, 0.8752]]}}, "notes_on_the_results": {"notes": ["No lower state came from starting with parallel or opposed spins."]}, "run_times": {"relaxation_and_ground_state": ["The learned potential PET-MAD, first guess at the structure, which DFT may not use (10 atoms): 18 s on 4 vCPUs (AMD EPYC).", "Our DFT code, r²SCAN single point, 9 runs (10 atoms): from 13 s (200 k-points, light settings) to 32 s (192 k-points, spin-polarised, light settings) on 4 vCPUs (Intel Xeon), summing to 3.2 min.", "Our DFT code, r²SCAN single point, 3 runs (20 atoms, spin-polarised, light settings): from 21 s (98 k-points) to 47 s (100 k-points) on 16 vCPUs, summing to 99 s.", "Our DFT code, r²SCAN relaxation, 2 runs (10 atoms): 10 s (196 k-points, 5 steps) and 20 s (432 k-points, 6 steps) on 16 vCPUs (AMD EPYC).", "Our DFT code, r²SCAN single point with band energies (10 atoms, 256 k-points, bands at 121 k-points): 16 s on 16 vCPUs (Intel Xeon).", "Our DFT code, r²SCAN single point with density of states (10 atoms, 147 k-points, 1,176-point k-mesh for the density of states): 13 s on 16 vCPUs (AMD EPYC).", "Our DFT code, r²SCAN+SOC single point with density of states (10 atoms, 147 k-points, 1,176-point k-mesh for the density of states): 37 s on 16 vCPUs (AMD EPYC).", "Together these used 66 vCPU-minutes."]}}